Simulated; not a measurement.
{"material": "amorphous SiO₂/largely crystalline HfO₂ with an oxide layer of 75% Ag and 25% Ti", "family": "dipole layers between amorphous silica and largely crystalline hafnia", "design": {"dopant": "Ag", "codopant": "Ti", "share": 25}, "added_cations_1e14_per_cm2": {"Ag": 5.44, "Ti": 1.81}, "method": "Learned potentials made this structure. NEP89 quenched the two films, and PET-MAD relaxed them, and then, with every mass set to 25 u, melted the middle of the stack at 5000 K, held it at 3200 K for 4.5 ps, cooled it to 1400 K in 9 ps and then to 100 K, and relaxed it. r²SCAN at 500 eV (PAW, Γ point, dipole correction) then relaxed it for up to 12 steps, towards 0.12 eV/Å. Atoms tagged 0 stayed where the potentials put them, and those tagged 2 moved as one body. The undoped stacks' and crystalline oxides' values were calculated beforehand in the DFT code, with the same PAW files. A threshold shift is the vacuum step of a blank, which is the same stack with a layer of HfO₂, less this stack's.", "check_against_measurements": "This method missed its check: for six elements, differences between mean shifts were 0.32 V off, where 0.25 was allowed and predicting no change gives 0.44. That supports a large change's direction, and not its size. The other quantities are unchecked. No measured shift was compared for Ag. Measured with Ti alone, in other stacks: about +0.25 V for 1 nm of its oxide (Maeng et al., Applied Physics Letters 96, 082905, 2010).", "limits": "There is no silicon channel, gate metal or fixed charge, and the layer was put at the interface by hand. The potentials have no explicit long-range electrostatics. PET-MAD's energies favour large dipoles more than r²SCAN's do, so it probably exaggerates differences between layers. The slab's free faces can set its gap. The melt's height is fixed by an assumed volume for each oxide, which the added thickness mostly repeats.", "note": "This is one small glass. Its step scatters from glass to glass by 0.6 to 1.2 V, depending on the layer, so only the mean of many is a prediction. A state's shares are as the DFT code divides it among the atoms, and another division would give other shares.", "zero_of_the_shifts": "The blank only adds HfO₂ to HfO₂, which should shift nothing, yet its vacuum step lies 0.26 ± 0.05 V from that of the stack with no layer, for an unknown cause. So the zero of these shifts is unsure by about that much, and those from the blank were mostly more negative than the measured ones.", "threshold_shift_of_all_cells_V": {"mean": -0.882, "standard_error": 0.079, "cells": 122, "mean_from_the_stack_with_no_layer": -0.603}, "r2SCAN": {"vacuum_step_hafnia_less_silica_eV": -0.904, "slab_gap_eV": 1.997, "highest_filled_state_shares": {"O": 0.72, "Si": 0.04, "Hf": 0.0, "Ti": 0.0, "Ag": 0.24}, "lowest_empty_state_shares": {"O": 0.23, "Si": 0.02, "Hf": 0.02, "Ti": 0.63, "Ag": 0.1}, "threshold_shift_V": -0.641, "largest_force_left_eV_per_angstrom": 0.106, "dopants": {"Ag": {"effective_coordination_number": 3.16, "oxygen_bond_angstrom": 2.353, "share_of_its_oxygens_on_Si": 0.62, "share_of_its_oxygens_on_Hf": 0.44}, "Ti": {"effective_coordination_number": 3.94, "oxygen_bond_angstrom": 1.816, "share_of_its_oxygens_on_Si": 0.57, "share_of_its_oxygens_on_Hf": 0.29}}, "Si_O_Si_bridges": 43, "oxygens_on_one_Si": 10, "O_O_bonds": 0}, "structure_from_the_learned_potentials": {"cell_angstrom": [10.5, 10.5, 29.0], "elements": "O Si Si Si O O O Si O O O O O O O Si O O Si Si O O Si O O Si O O Si O Si O Si O Si O O O Si O O O O O Si Si O O O Si O O O O Si O O Si O O O O O Si O Si O Si Si Si O O O O O Hf O Hf O O Hf Hf Hf Hf Hf O O O Hf O O O O Hf O Hf O O O O O O O O O O O O O Hf O Hf Hf O Hf Hf O O O O Hf Hf O O O Hf O O Hf O Hf Hf Hf O O O Hf O O O O Hf O O Ti Ti O O Ag O Ag Ag O Ag O Ag O Ag O", "tags": "111010100110101011000100100011101000011111101111011010101000010100111010111121111111212121222221221212221222122122211111211122211122221122122121111111111111111", "positions_angstrom": [[5.972, 9.672, 15.419], [7.036, 9.86, 10.505], [2.06, 7.122, 11.981], [6.634, 8.382, 7.655], [6.183, 0.703, 10.575], [3.826, 2.789, 8.97], [8.609, 10.202, 10.858], [9.465, 2.589, 8.423], [0.504, 2.255, 7.959], [7.884, 6.496, 12.96], [1.06, 7.577, 10.754], [0.215, 10.23, 7.916], [6.791, 8.743, 11.71], [9.564, 5.928, 6.235], [3.627, 6.887, 11.614], [0.152, 10.073, 6.281], [0.682, 3.212, 11.758], [3.328, 2.18, 11.463], [8.408, 1.641, 5.986], [4.251, 2.934, 7.43], [5.741, 6.997, 7.657], [7.204, 4.693, 14.946], [5.97, 5.375, 7.578], [7.142, 5.053, 6.514], [6.184, 6.422, 10.995], [5.689, 0.572, 6.248], [8.088, 7.968, 7.112], [10.138, 7.206, 8.546], [0.014, 1.926, 11.064], [1.507, 5.64, 12.432], [7.436, 7.24, 11.582], [8.391, 1.663, 7.621], [3.582, 3.45, 10.478], [6.766, 9.087, 9.097], [2.854, 0.858, 6.294], [1.548, 0.157, 5.622], [4.211, 0.313, 5.578], [1.068, 1.012, 10.153], [10.197, 6.901, 10.104], [1.182, 9.964, 15.021], [4.612, 4.39, 11.314], [10.082, 9.39, 12.978], [2.302, 4.407, 10.198], [4.683, 4.481, 7.131], [6.273, 8.26, 16.157], [1.154, 9.644, 13.446], [5.388, 5.94, 13.426], [9.355, 2.377, 10.016], [3.076, 2.492, 6.369], [6.869, 6.06, 14.162], [10.344, 5.311, 10.398], [6.43, 4.784, 9.014], [8.782, 7.364, 10.712], [9.149, 4.119, 8.026], [4.921, 5.903, 11.837], [2.651, 0.53, 7.904], [1.931, 8.221, 13.152], [9.586, 7.378, 7.012], [9.504, 0.503, 5.587], [8.792, 3.213, 5.587], [6.974, 1.133, 5.397], [4.43, 0.657, 13.293], [6.045, 9.573, 6.742], [3.044, 1.488, 12.951], [5.433, 1.809, 7.284], [8.686, 4.574, 6.532], [9.837, 1.324, 12.384], [8.973, 10.459, 12.429], [1.065, 4.656, 11.207], [1.196, 0.878, 8.538], [7.164, 7.28, 15.221], [10.424, 8.464, 6.115], [1.435, 2.648, 19.98], [10.362, 2.682, 17.998], [10.294, 0.186, 17.863], [8.406, 6.663, 18.356], [10.14, 1.295, 21.788], [3.095, 4.062, 19.467], [4.966, 7.946, 19.786], [8.325, 2.684, 19.73], [4.839, 1.425, 18.33], [10.104, 4.077, 19.449], [10.241, 9.258, 19.455], [6.717, 9.473, 19.453], [6.64, 5.074, 23.176], [1.341, 5.156, 19.564], [4.891, 9.026, 23.541], [4.94, 2.649, 19.924], [4.891, 7.658, 22.07], [1.344, 6.136, 16.03], [3.135, 3.823, 21.59], [6.64, 6.541, 21.782], [10.143, 3.823, 21.593], [10.139, 5.072, 23.179], [3.138, 1.294, 21.785], [8.653, 1.378, 18.166], [4.887, 3.776, 23.541], [1.392, 9.022, 23.542], [6.592, 5.768, 18.014], [10.139, 6.542, 21.786], [3.188, 0.184, 17.886], [1.392, 3.775, 23.553], [1.389, 0.965, 23.603], [8.39, 0.969, 23.602], [4.88, 7.515, 16.4], [8.386, 6.22, 23.6], [6.647, 3.821, 21.593], [4.891, 0.967, 23.595], [2.932, 7.9, 18.033], [4.89, 2.408, 22.069], [6.647, 9.071, 21.587], [1.478, 1.398, 18.37], [1.389, 7.657, 22.067], [1.388, 6.219, 23.6], [8.39, 7.659, 22.068], [1.315, 6.502, 17.944], [3.175, 5.372, 17.882], [8.332, 5.217, 19.813], [6.199, 3.133, 17.668], [1.338, 7.933, 19.956], [10.14, 10.319, 23.173], [3.116, 9.271, 19.477], [1.438, 10.463, 19.781], [6.694, 0.562, 18.026], [3.141, 6.543, 21.786], [6.642, 10.322, 23.172], [10.142, 9.071, 21.586], [8.502, 10.428, 19.675], [6.571, 4.185, 19.474], [8.337, 7.934, 19.915], [1.389, 2.41, 22.077], [8.392, 2.412, 22.074], [3.139, 10.318, 23.172], [8.395, 3.777, 23.551], [9.914, 5.408, 17.9], [4.835, 5.177, 19.788], [3.139, 5.071, 23.177], [6.643, 1.293, 21.782], [4.907, 10.447, 19.726], [4.891, 6.219, 23.603], [8.393, 9.025, 23.543], [4.669, 6.618, 18.244], [3.139, 9.07, 21.585], [3.127, 2.663, 17.991], [6.024, 0.462, 14.141], [6.989, 3.158, 15.963], [7.69, 0.227, 13.372], [1.936, 0.306, 12.623], [0.605, 1.762, 15.293], [5.954, 2.007, 15.041], [4.215, 0.337, 9.733], [2.969, 8.749, 15.789], [10.108, 7.912, 17.929], [6.598, 2.803, 9.804], [2.505, 2.472, 14.089], [1.943, 4.372, 15.018], [7.048, 8.384, 17.621], [0.105, 7.942, 15.554], [8.432, 2.2, 16.249]]}, "structure_after_r2SCAN": {"cell_angstrom": [10.5, 10.5, 29.0], "elements": "O Si Si Si O O O Si O O O O O O O Si O O Si Si O O Si O O Si O O Si O Si O Si O Si O O O Si O O O O O Si Si O O O Si O O O O Si O O Si O O O O O Si O Si O Si Si Si O O O O O Hf O Hf O O Hf Hf Hf Hf Hf O O O Hf O O O O Hf O Hf O O O O O O O O O O O O O Hf O Hf Hf O Hf Hf O O O O Hf Hf O O O Hf O O Hf O Hf Hf Hf O O O Hf O O O O Hf O O Ti Ti O O Ag O Ag Ag O Ag O Ag O Ag O", "tags": "111010100110101011000100100011101000011111101111011010101000010100111010111121111111212121222221221212221222122122211111211122211122221122122121111111111111111", "positions_angstrom": [[5.905, 9.34, 15.194], [7.03, 9.826, 10.514], [1.987, 7.077, 11.975], [6.634, 8.382, 7.655], [6.179, 0.669, 10.622], [3.826, 2.789, 8.97], [8.607, 10.146, 10.829], [9.465, 2.589, 8.423], [0.504, 2.255, 7.959], [7.814, 6.296, 12.803], [0.971, 7.549, 10.775], [0.215, 10.23, 7.916], [6.777, 8.697, 11.716], [9.564, 5.928, 6.235], [3.538, 6.851, 11.567], [0.152, 10.073, 6.281], [0.624, 3.176, 11.801], [3.314, 2.11, 11.418], [8.408, 1.641, 5.986], [4.251, 2.934, 7.43], [5.741, 6.997, 7.657], [7.09, 4.377, 14.686], [5.97, 5.375, 7.578], [7.142, 5.053, 6.514], [6.052, 6.463, 10.898], [5.689, 0.572, 6.248], [8.088, 7.968, 7.112], [10.138, 7.206, 8.546], [-0.009, 1.892, 11.068], [1.449, 5.596, 12.422], [7.36, 7.171, 11.508], [8.391, 1.663, 7.621], [3.522, 3.404, 10.464], [6.766, 9.087, 9.097], [2.854, 0.858, 6.294], [1.548, 0.157, 5.622], [4.211, 0.313, 5.578], [1.052, 1.003, 10.147], [10.136, 6.862, 10.094], [1.127, 9.936, 14.974], [4.545, 4.366, 11.258], [10.056, 9.3, 12.935], [2.214, 4.32, 10.19], [4.683, 4.481, 7.131], [6.183, 7.942, 15.966], [1.116, 9.592, 13.413], [5.316, 5.855, 13.333], [9.346, 2.365, 10.012], [3.076, 2.492, 6.369], [6.824, 5.81, 14.006], [10.285, 5.276, 10.401], [6.43, 4.784, 9.014], [8.692, 7.32, 10.629], [9.149, 4.119, 8.026], [4.836, 5.88, 11.761], [2.651, 0.53, 7.904], [1.903, 8.171, 13.148], [9.586, 7.378, 7.012], [9.504, 0.503, 5.587], [8.792, 3.213, 5.587], [6.974, 1.133, 5.397], [4.381, 0.387, 13.076], [6.045, 9.573, 6.742], [3.048, 1.34, 12.868], [5.433, 1.809, 7.284], [8.686, 4.574, 6.532], [9.816, 1.257, 12.373], [8.965, 10.384, 12.401], [0.996, 4.608, 11.212], [1.196, 0.878, 8.538], [7.164, 6.958, 15.126], [10.424, 8.464, 6.115], [1.282, 2.28, 19.72], [10.219, 2.328, 17.732], [10.119, -0.171, 17.637], [8.267, 6.315, 18.11], [9.989, 0.931, 21.534], [2.951, 3.696, 19.21], [4.821, 7.595, 19.545], [8.182, 2.338, 19.48], [4.692, 1.076, 18.075], [9.962, 3.72, 19.194], [10.075, 8.909, 19.21], [6.567, 9.143, 19.231], [6.489, 4.71, 22.922], [1.2, 4.787, 19.323], [4.74, 8.662, 23.287], [4.791, 2.298, 19.67], [4.74, 7.294, 21.817], [1.221, 5.95, 15.802], [2.985, 3.46, 21.337], [6.489, 6.178, 21.528], [9.992, 3.459, 21.34], [9.988, 4.709, 22.925], [2.987, 0.93, 21.531], [8.494, 1.029, 17.924], [4.736, 3.413, 23.287], [1.242, 8.659, 23.288], [6.452, 5.424, 17.766], [9.988, 6.178, 21.532], [3.048, -0.183, 17.638], [1.241, 3.412, 23.299], [1.238, 0.602, 23.349], [8.239, 0.605, 23.348], [4.789, 7.188, 16.17], [8.235, 5.857, 23.346], [6.496, 3.458, 21.339], [4.74, 0.603, 23.341], [2.808, 7.54, 17.809], [4.74, 2.044, 21.816], [6.496, 8.707, 21.334], [1.325, 1.023, 18.112], [1.238, 7.294, 21.814], [1.238, 5.855, 23.346], [8.24, 7.296, 21.814], [1.17, 6.165, 17.735], [3.026, 5.014, 17.631], [8.198, 4.872, 19.564], [6.063, 2.805, 17.454], [1.177, 7.566, 19.692], [9.989, 9.956, 22.92], [2.978, 8.921, 19.236], [1.291, 10.097, 19.524], [6.544, 0.217, 17.789], [2.991, 6.179, 21.532], [6.491, 9.959, 22.918], [9.991, 8.708, 21.333], [8.348, 10.094, 19.45], [6.428, 3.853, 19.238], [8.198, 7.582, 19.674], [1.238, 2.046, 21.823], [8.241, 2.048, 21.821], [2.988, 9.955, 22.918], [8.244, 3.413, 23.298], [9.782, 5.058, 17.655], [4.684, 4.83, 19.538], [2.988, 4.708, 22.923], [6.493, 0.93, 21.529], [4.749, 10.11, 19.483], [4.741, 5.856, 23.349], [8.242, 8.662, 23.29], [4.521, 6.263, 17.999], [2.988, 8.707, 21.332], [2.976, 2.3, 17.74], [5.949, 0.19, 13.97], [6.83, 2.862, 15.755], [7.684, 0.134, 13.341], [1.87, 0.232, 12.541], [0.498, 1.735, 15.117], [5.739, 1.688, 14.927], [4.236, 0.312, 9.722], [2.922, 8.603, 15.667], [9.945, 7.576, 17.681], [6.592, 2.815, 9.839], [2.611, 2.302, 14.052], [1.927, 4.17, 14.899], [6.916, 8.076, 17.436], [0.027, 7.82, 15.378], [8.26, 1.894, 16.022]]}, "run_times": ["melt and quench of 2 cells with the learned potential PET-MAD, 64 runs (159 atoms): 2,038 to 5,096 s each on 4 vCPUs (AMD EPYC, Intel Xeon).", "r²SCAN relaxation, 122 runs (159 atoms): 91 to 1,051 s each on 16 vCPUs (AMD EPYC, Intel Xeon).", "HSE06 single point, 4 runs (159 atoms): 439 to 852 s each on 16 vCPUs (AMD EPYC, Intel Xeon)."]}